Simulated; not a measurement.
{"formula": "Fr2IBr", "space_group": "R-3m", "property": "refractive index and optical absorption", "method": {"name": "r²SCAN with spin–orbit coupling, by independent particles, with the shift that would give HSE06's gap without the coupling, and without excitons, local fields or phonons", "program": "dft", "known_error": "In our tests it missed 15 measured gaps of compounds of Tl, Pb or Bi by 0.4 eV on average, mostly too low, and eight refractive indices were 4% too high."}, "notes": ["Each transition is smeared by 0.1 eV, which limits how well an onset is placed.", "The onsets rest on HSE06's gap, which is too narrow in such halides, and leave out excitons, which lower a real edge and so take back part of that error. In our tests on five, that gap lay from 1.5 eV under the measured edge of absorption to 0.3 above it.", "The remaining notes are on the crystal's structure and ground state.", "Nearly all the compounds of Fr from which the hull is built are copies of like elements' compounds, so a missing competing phase is likelier than usual.", "The gap of a halide in r²SCAN+rVV10 is typically 25 to 35% too narrow, by our tests.", "With spin–orbit coupling a gap in r²SCAN+rVV10 is usually too narrow, so it needn't be nearer the real one than the gap without."], "values": {"refractive_index_at_long_wavelengths": 1.7, "electronic_permittivity": 2.88, "refractive_index_at_589_nm": 1.73, "refractive_index_at_589_nm_by_polarisation": {"across c": 1.73, "along c": 1.74}, "birefringence_at_long_wavelengths": 0.004, "birefringence_at_589_nm": 0.004, "abbe_number": 28, "onset_of_direct_absorption_at_1_per_μm_eV": 4.37, "onset_above_band_gap_eV": 0.09, "onset_of_direct_absorption_at_10_per_μm_eV": 5.36, "direct_absorption_at_589_nm_per_μm": 0, "efficiency_of_an_ideal_solar_cell_0.5_μm_thick_by_direct_absorption_percent": 0.0}, "structure": {"cell": {"a": 5.366, "c": 26.287}, "sites": [["Fr", "6c", 0, 0, 0.2439], ["I", "3a", 0, 0, 0], ["Br", "3b", 0, 0, 0.5]], "relaxed_in": "r²SCAN+rVV10", "starting_structure": "a guess, made by putting other elements into another crystal's structure, with its cell estimated from like compounds, by learned potentials and a fit to DFT's volumes"}, "ground_state": {"method": "r²SCAN+rVV10", "program": "dft", "energy_above_hull_meV_per_atom": 58, "magnetic_order": "none"}, "notes_on_the_results": {"notes": ["Every transition is moved up by 0.44 eV, which without the coupling would make the least direct gap 4.60 eV, as in HSE06. The coupling narrows r²SCAN's least direct gap by 0.31 eV, to 3.84 eV, which the shift makes 4.28 eV. It narrows r²SCAN's band gap by 0.31 eV, and the same change turns the 4.60 eV in HSE06 into 4.28 eV.", "The polarisations' onsets lie close together: their spread, from where one reaches 1 per μm to where all do, is 0.07 eV.", "Up to 11 eV, the mean ε₂, smoothed by 0.1 eV, has peaks of 2.9 at 6.8 eV and 3.6 at 8.6 eV.", "Without the coupling, by the same functional and shift, absorption would reach 1 per μm at 4.65 eV, which is 0.05 eV above its band gap of 4.60 eV; the spread between polarisations would be 0.13 eV; the index at 589 nm would be 1.72; the Abbe number would be 29.9; a film's efficiency would be 0.0%."]}, "run_times": {"this_property": ["r²SCAN single point, 2 runs (4 atoms): 6 s (49 k-points) and 10 s (196 k-points) on 4 vCPUs (Intel Xeon).", "r²SCAN single point with band energies, 2 runs (4 atoms, 49 k-points): 5 s (bands at 3 k-points) and 10 s (bands at 35 k-points) on 4 vCPUs (Intel Xeon).", "HSE06 single point with band energies (4 atoms, 36 k-points, bands at 2 k-points): 10 s on 16 vCPUs (Intel Xeon).", "r²SCAN+SOC single point with band energies (4 atoms, 49 k-points, with a search for the band edges over many further k-points): 39 s on 16 vCPUs (Intel Xeon).", "r²SCAN+SOC single point with independent-particle optics (4 atoms, 108 k-points, 6,912-point k-mesh for the optics, 72 empty bands): 28 min on 16 vCPUs (Intel Xeon).", "r²SCAN single point with independent-particle optics (4 atoms, 108 k-points, 6,912-point k-mesh for the optics, 36 empty bands): 2.7 min on 16 vCPUs (Intel Xeon).", "r²SCAN single point with independent-particle optics (4 atoms, 108 k-points, 36 empty bands, k·p interpolation between the k-points): 2.8 min on 4 vCPUs (Intel Xeon).", "Together these used 8.7 vCPU-hours."]}}